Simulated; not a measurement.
{"formula": "Cs3BiSb2O6", "space_group": "P-3m1", "property": "spin–orbit splittings at the band edges", "method": {"name": "r²SCAN with spin–orbit coupling", "program": "dft", "known_error": "In our tests on 11 semiconductors with no atom heavier than tellurium, r²SCAN's split-off energies were typically 5% under the measured ones (in Carrier and Wei, arXiv:cond-mat/0403409), while its gaps are usually too narrow, and its spin splittings have had only one test against measurement (Sakano et al., arXiv:1205.3005)."}, "notes": ["The bands, and so the gap, were made self-consistent with spin–orbit coupling, with no atom moved.", "The crystal has an inversion, which with time reversal keeps every level twofold, so no band's spins are split.", "The remaining notes are on the crystal's structure and ground state.", "The gap in r²SCAN is typically 20 to 30% too narrow, by our tests.", "With spin–orbit coupling a gap in r²SCAN is usually too narrow, so it needn't be nearer the real one than the gap without."], "structure": {"cell": {"a": 6.339, "c": 7.925}, "sites": [["Cs", "1a", 0, 0, 0], ["Cs", "2d", "1/3", "2/3", 0.3316], ["Bi", "1b", 0, 0, 0.5], ["Sb", "2d", "1/3", "2/3", 0.7874], ["O", "6i", 0.1752, 0.8248, 0.6763]], "relaxed_in": "r²SCAN", "starting_structure": "a guess, made by putting other elements into another crystal's structure, and relaxing or resizing it with learned potentials"}, "values": {"r²SCAN_gap_without_the_coupling_eV": 1.8, "r²SCAN_gap_with_the_coupling_eV": 1.17, "valence_top_at": "A", "conduction_bottom_at": "A", "valence_spin_splitting_meV": 0, "valence_spin_splitting_coefficient_α_eV_Å": 0, "conduction_spin_splitting_meV": 0, "conduction_spin_splitting_coefficient_α_eV_Å": 0}, "ground_state": {"method": "r²SCAN", "program": "dft", "energy_above_hull_meV_per_atom": 11, "magnetic_order": "none"}, "notes_on_the_results": {"notes": ["Without the coupling, the conduction edge at A has three levels within 459 meV. With it, the second pair of levels there lies 823 meV higher than the first, and the third 1.18 eV higher. The closest fit to one threefold level has a split-off energy of 940 meV. That doesn't count as a value, since levels so far apart may be unrelated, and fit by chance.", "Without the coupling, the valence edge isn't a threefold level that lies clear of the other bands, so it gets no split-off energy."]}, "run_times": {"this_property": ["r²SCAN+SOC single point with band energies (12 atoms, 36 k-points, with a search for the band edges over many further k-points): 10 s on 16 vCPUs (Intel Xeon)."]}}